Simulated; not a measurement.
{"formula": "TlAuCl3", "space_group": "C2/m", "property": "Bader charges", "method": {"name": "r²SCAN+rVV10, with Bader's analysis of the density", "program": "our DFT code", "known_error": "In our tests on over 100 crystals, our DFT code's and VASP's mean charges of an element differed by 0.01 e in the median, and by about 0.3 e at most, in perchlorates, where our DFT code's match a calculation with all the electrons."}, "notes": ["Sites are numbered by element in the order of the structure's list, and are given only where an element's atoms differ by 0.05 e or more.", "A Bader charge is not an oxidation state: in a salt it's usually smaller, and in an alloy it also counts how the atoms share the space.", "Our own script averages the atoms' charges, and gives any maximum of the density on a bond between two like atoms of a non-metal or metalloid to those atoms.", "The values leave out spin–orbit coupling."], "caution": "The crystal's structure or ground state is in some doubt; see the notes after the results.", "values": {"mean_charges_e": {"Tl": 0.78, "Au": 0.56, "Cl": -0.45}, "charges_of_unlike_sites_e": {"Au1": 0.83, "Au2": 0.3, "Cl1": -0.52, "Cl2": -0.41}, "mean_basin_volumes_Å3": {"Tl": 32.4, "Au": 23.0, "Cl": 26.8}}, "structure": {"cell": {"a": 11.693, "b": 6.636, "c": 7.014, "beta": 92.12}, "sites": [["Tl", "4i", 0.3484, 0, 0.2749], ["Au", "2a", 0, 0, 0], ["Au", "2c", 0, 0, 0.5], ["Cl", "4i", 0.1831, 0, 0.6248], ["Cl", "8j", 0.1196, 0.2455, 0.1259]], "relaxed_in": "r²SCAN+rVV10", "starting_structure": "a calculated one from the Alexandria database"}, "ground_state": {"method": "r²SCAN+rVV10", "program": "our DFT code", "energy_above_hull_meV_per_atom": 25, "magnetic_order": "none"}, "notes_on_the_results": {"notes": ["The remaining notes are on the crystal's structure and ground state.", "The crystal's relaxation began in space group P-1 with 10 atoms in the primitive cell, and ended within 0.03 Å of the higher symmetry of space group C2/m.", "Another structure of this formula, one built by analogy with a form of KAuCl₃, in space group P2_1/c, lies 18 meV per atom below the crystal.", "In our tests on compounds of Rh, Ir, Pd, Pt or Au with oxygen or a halogen, so narrow a gap in r²SCAN+rVV10 was typically 45 to 65% narrower than HSE06's, which may itself be too wide."]}, "run_times": {"this_property": ["Our DFT code, r²SCAN+rVV10 single point with Bader charges (10 atoms, 168 k-points): 30 s on 16 vCPUs (Intel Xeon)."]}}